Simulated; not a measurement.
{"formula": "LuPd2In", "space_group": "Fm-3m", "property": "orbital make-up of the electronic states", "method": {"name": "r²SCAN, with Löwdin's projections of the states", "program": "our DFT code", "known_error": "In our tests on 61 crystals, our DFT code and VASP agreed within 0.05 eV on a centre and 1 point on a share nine times in ten, but another choice of orbitals often changes a share by 10 to 60% of itself, and typically moves a centre by 0.1 eV, or by 0.3 for an early metal's d and 0.7 for a metal's p."}, "notes": ["Our DFT code projects the states on free atoms' orbitals, made orthogonal by Löwdin's method, and our own script averages over energy, so counts and shares are approximate.", "A shell's centre is the mean energy of the middle 80% of its filled states, over all its element's atoms, and its marks are the means around their 10% and 90% points. Its count includes its share of the bonds, so a formally empty shell has one too.", "Energies are from the Fermi level, and states are counted down to −12 eV, or −17 for Lu 5d, In 5s and In 5p. A shell may have gaps between its marks, so its centre is a mean and needn't be a level. Weight in a distant band can pull a mark far out, and the centre too.", "Densities of states are of both spins, and are converged to about 5%, except beside narrow peaks and in dips. Those at the Fermi level are averaged over about 0.1 eV, so beside a steep edge they take in its tail.", "The rest of the states lies in shells that aren't named, such as most elements' outer s, or in no orbital, as between the atoms. Most metals' empty p shells aren't projected on, so their neighbours' counts and shares take in part of that weight.", "The d shell of Lu is wide enough to take in part of the neighbours' states, so its weight in the filled states and at the Fermi level can be too high.", "r²SCAN puts Lu's filled 4f levels too high, so their centre is too shallow.", "These states are calculated without spin–orbit coupling, which would split In 5p and Lu 4f."], "caution": "The crystal's structure or ground state is in some doubt; see the notes after the results.", "structure": {"cell": {"a": 6.663}, "sites": [["Lu", "4a", 0, 0, 0], ["Pd", "8c", 0.25, 0.25, 0.25], ["In", "4b", 0.5, 0.5, 0.5]], "relaxed_in": "r²SCAN", "starting_structure": "a calculated one from the Materials Project"}, "values": {"filled_shells": {"Lu 5d": {"electrons_per_atom": 2.0, "centre_eV": -3.04, "lower_mark_eV": -6.2, "upper_mark_eV": -0.4}, "Lu 4f": {"electrons_per_atom": 14.0, "centre_eV": -4.93, "lower_mark_eV": -5.0, "upper_mark_eV": -4.9}, "Pd 4d": {"electrons_per_atom": 9.3, "centre_eV": -3.3, "lower_mark_eV": -4.5, "upper_mark_eV": -2.1}, "In 5s": {"electrons_per_atom": 1.1, "centre_eV": -6.17, "lower_mark_eV": -7.8, "upper_mark_eV": -1.6}, "In 5p": {"electrons_per_atom": 2.3, "centre_eV": -2.88, "lower_mark_eV": -5.2, "upper_mark_eV": -0.4}}, "states_at_the_fermi_level_per_eV_per_atom": 0.43, "mean_states_per_eV_per_atom_in_ranges_from_the_fermi_level": {"−1.5 to 0 eV": 0.44, "−0.3 to 0 eV": 0.47, "0 to 0.3 eV": 0.43, "0 to 1.5 eV": 0.39}, "shares_at_the_fermi_level_percent": {"Lu 5d": 31, "In 5p": 31, "Pd 4d": 24, "In 5s": 3, "the rest": 11}, "states_at_the_fermi_level_per_eV_per_atom_of_its_element": {"Lu 5d": 0.54, "Lu 4f": 0.001, "Pd 4d": 0.21, "In 5s": 0.047, "In 5p": 0.53}}, "ground_state": {"method": "r²SCAN", "program": "our DFT code", "energy_above_hull_meV_per_atom": 0, "magnetic_order": "none"}, "notes_on_the_results": {"notes": ["Within 1.5 eV of the Fermi level the density of states, per eV and atom and averaged over about 0.1 eV, is highest (0.70) at −0.85 eV. It stays above half of that from −1.03 to +1.18 eV. Within 1.5 eV of the Fermi level it is lowest (0.18) at −1.15 eV.", "The remaining notes are on the crystal's structure and ground state.", "Learned potentials relaxed some other structures of this formula and put them higher, and DFT didn't calculate them, so one may still be lower."]}, "run_times": {"this_property": ["Our DFT code, r²SCAN single point with density of states (4 atoms, 9×9×9 k-mesh, 17×17×17 k-mesh for the density of states): 14 s on 4 vCPUs (AMD EPYC)."]}}